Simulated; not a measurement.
{"formula": "CoPdPt", "space_group": "Cmcm", "property": "magnetic moments under pressure", "method": {"name": "r²SCAN, from cells of slightly less and more volume with the shape and atoms relaxed, at 0 K", "program": "dft", "known_error": "In our tests of r²SCAN on three strongly magnetic metals, the net moment's fall with pressure was within 12% of the measured one in two of them, but three times too small in YFe₂, and in 29 crystals whose d ln m/d ln V was 1 or more, another meta-GGA found no magnetic order in half, and typically differed by a factor of two in the rest."}, "notes": ["The values leave out spin–orbit coupling.", "The remaining notes are on the crystal's structure and ground state.", "r²SCAN can give a metal moments that are too large, or that the real one lacks, and can choose the wrong order."], "values": {"log_moment_slope_with_log_volume": 0.21, "hydrostatic_bulk_modulus_GPa": 211}, "structure": {"cell": {"a": 2.701, "b": 15.324, "c": 4.022}, "sites": [["Co", "4c", 0, 0.0412, 0.25], ["Pd", "4c", 0, 0.2051, 0.25], ["Pt", "4c", 0, 0.3927, 0.25]], "relaxed_in": "r²SCAN", "starting_structure": "a calculated one from the Alexandria database"}, "ground_state": {"method": "r²SCAN", "program": "dft", "energy_above_hull_meV_per_atom": 0, "magnetic_order": "ferromagnetic"}, "notes_on_the_results": {"notes": ["With 2% less and more volume (steps of 0.02 in ln V), and the shape and atoms relaxed, in the same magnetic order, the pressure changes by +4.46 and −3.99 GPa, which is a bulk modulus of 211 GPa. Each 1% of volume changes a by 0.31%, b by 0.36% and c by 0.33%.", "The integral of the spin density's size, which is 1.05 μB per atom, changes by −0.44% when squeezed and by +0.39% when stretched, so d ln m/d ln V is 0.21. The net moment changes by −0.010 and +0.009 μB per formula unit."]}, "run_times": {"this_property": ["r²SCAN relaxation in a fixed cell, 8 runs (6 atoms, 1,188 k-points, spin-polarised): from 17 s (2 steps) to 27 s (4 steps) on 16 vCPUs (AMD EPYC), summing to 2.8 min."]}}